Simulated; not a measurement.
{"formula": "CsOsC3O3Cl3", "space_group": "P2_1/c", "property": "spin–orbit splittings at the band edges", "method": {"name": "r²SCAN with spin–orbit coupling", "program": "dft", "known_error": "In our tests on 11 semiconductors with no atom heavier than tellurium, r²SCAN's split-off energies were typically 5% under the measured ones (in Carrier and Wei, arXiv:cond-mat/0403409), while its gaps are usually too narrow, and its spin splittings have had only one test against measurement (Sakano et al., arXiv:1205.3005)."}, "notes": ["The bands, and so the gap, were made self-consistent with spin–orbit coupling, with no atom moved.", "The crystal has an inversion, which with time reversal keeps every level twofold, so no band's spins are split.", "Coordinates of k are in the reciprocal axes of the conventional cell.", "The remaining notes are on the crystal's structure and ground state.", "The gap in r²SCAN is typically 20 to 30% too narrow, by our tests.", "With spin–orbit coupling a gap in r²SCAN is usually too narrow, so it needn't be nearer the real one than the gap without."], "caution": "The crystal's structure or ground state is in some doubt; see the notes after the results.", "values": {"r²SCAN_gap_without_the_coupling_eV": 4.16, "r²SCAN_gap_with_the_coupling_eV": 4.0, "valence_top_at": "near k = (0.42, 0, −0.17)", "conduction_bottom_at": "near k = (0.33, 0, −0.5)", "valence_spin_splitting_meV": 0, "valence_spin_splitting_coefficient_α_eV_Å": 0, "conduction_spin_splitting_meV": 0, "conduction_spin_splitting_coefficient_α_eV_Å": 0}, "structure": {"cell": {"a": 9.991, "b": 9.398, "c": 11.147, "beta": 90.22}, "sites": [["Cs", "4e", 0.1215, 0.2495, 0.043], ["Os", "4e", 0.2943, 0.6193, 0.7885], ["C", "4e", 0.2739, 0.6813, 0.2909], ["C", "4e", 0.3696, 0.622, 0.6339], ["C", "4e", 0.4635, 0.6275, 0.8632], ["O", "4e", 0.2625, 0.5604, 0.2954], ["O", "4e", 0.4166, 0.6208, 0.5406], ["O", "4e", 0.4351, 0.1276, 0.5894], ["Cl", "4e", 0.0694, 0.5873, 0.7046], ["Cl", "4e", 0.1932, 0.6066, 0.9872], ["Cl", "4e", 0.3154, 0.1404, 0.2917]], "relaxed_in": "r²SCAN", "starting_structure": "a measured one from the Crystallography Open Database"}, "ground_state": {"method": "r²SCAN", "program": "dft", "energy_above_hull_meV_per_atom": 6, "magnetic_order": "none"}, "notes_on_the_results": {"notes": ["Without the coupling, neither edge is a threefold level that lies clear of the other bands, so no split-off energy is given.", "The remaining notes are on the crystal's structure and ground state.", "The ground state's band edges weren't searched for again with spin–orbit coupling, so its gap with that may be too wide."]}, "run_times": {"this_property": ["r²SCAN+SOC single point with band energies (44 atoms, 12 k-points, with a search for the band edges over many further k-points): 53 s on 16 vCPUs (AMD EPYC)."]}}